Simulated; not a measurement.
{"material": "amorphous Ga₃₇Zn₂₉Sn₂₁Al₁₃ oxide", "nominal_atomic_percent": {"Al": 5.28, "Ga": 15.04, "O": 59.35, "Sn": 8.54, "Zn": 11.79}, "how_its_cells_were_made": "The learned potential PET-MAD-S 1.6 cooled 6 melts of about 99 atoms (starting temperature 3300 to 4100 K) at 72 to 220 K/ps, with its pressure corrected to DFT's, to 45% of their starting temperature, and then to 300 K in a few ps. VASP, in r²SCAN+rVV10 without spin, then relaxed each glass's atoms and volume at 0 K. Springs kept the hot anions from pairing. So fast a quench leaves more disorder than a real glass has, and the composition may really crystallise or unmix.", "cell": "Number 4 of 6. One cell's values scatter about the glass's.", "atoms_in_the_cell": {"Al": 6, "Ga": 14, "O": 58, "Sn": 8, "Zn": 12}, "structure": {"method": "A learned potential's quench, last relaxed in r²SCAN+rVV10 by our DFT code.", "cubic_cell_side_angstrom": 10.526, "positions_angstrom": {"Al": [[9.43, 8.8, 9.46], [2.77, 9.05, 3.39], [9.82, 7.24, 1.75], [8.18, 5.04, 3.0], [7.54, 1.0, 3.59], [4.56, 9.53, 7.21]], "Ga": [[3.55, 4.4, 9.79], [0.16, 0.98, 9.19], [8.13, 9.87, 1.53], [6.78, 6.4, 5.07], [5.77, 9.1, 4.26], [4.55, 7.38, 9.58], [8.65, 0.33, 6.67], [2.73, 7.18, 5.83], [7.39, 0.75, 9.65], [2.85, 1.55, 0.41], [0.64, 0.67, 5.73], [9.89, 8.11, 5.17], [1.45, 6.33, 0.02], [0.16, 3.61, 3.85]], "O": [[10.25, 7.64, 3.43], [0.71, 9.63, 9.13], [1.93, 1.79, 9.2], [1.73, 4.81, 9.48], [2.72, 7.67, 9.63], [10.25, 1.15, 7.31], [4.06, 3.4, 8.3], [8.13, 3.61, 1.92], [1.74, 4.52, 3.86], [0.02, 7.27, 9.15], [5.97, 5.1, 1.3], [2.64, 1.82, 2.47], [0.12, 1.89, 4.39], [0.83, 7.39, 6.13], [6.57, 3.68, 7.09], [8.56, 9.34, 7.8], [3.36, 8.82, 1.77], [5.96, 9.23, 6.1], [10.5, 5.62, 1.05], [4.33, 2.58, 5.37], [2.74, 7.38, 3.98], [4.16, 9.93, 4.08], [0.3, 2.99, 1.97], [9.08, 8.54, 0.76], [8.26, 4.82, 9.89], [5.66, 7.3, 3.79], [8.19, 7.5, 5.65], [9.82, 2.71, 9.53], [1.39, 10.08, 3.61], [1.1, 0.52, 0.73], [4.65, 0.72, 7.5], [4.07, 3.03, 0.57], [5.42, 7.58, 0.75], [3.62, 10.49, 10.36], [8.99, 0.73, 2.47], [3.01, 5.58, 1.11], [6.92, 2.5, 10.08], [2.41, 0.66, 5.99], [9.64, 5.02, 3.93], [7.89, 7.38, 9.19], [6.12, 6.45, 6.75], [7.05, 9.84, 3.17], [3.12, 8.59, 6.94], [9.09, 0.12, 9.98], [5.4, 8.66, 8.55], [1.71, 3.21, 6.59], [8.2, 6.48, 2.02], [6.21, 2.07, 2.93], [9.81, 9.94, 5.42], [4.84, 5.64, 9.27], [6.64, 10.37, 0.53], [7.53, 1.16, 5.33], [4.3, 4.68, 3.37], [9.46, 4.5, 7.45], [7.57, 1.35, 7.92], [3.48, 5.66, 6.36], [6.99, 4.82, 4.24], [0.99, 7.8, 1.16]], "Sn": [[3.03, 1.96, 7.44], [0.55, 1.03, 2.58], [4.6, 6.32, 2.24], [8.03, 3.4, 8.38], [7.09, 8.03, 7.45], [9.63, 3.89, 0.61], [2.01, 9.25, 0.24], [6.15, 3.16, 1.24]], "Zn": [[5.04, 4.92, 7.41], [1.35, 8.18, 7.92], [4.98, 9.56, 0.93], [6.01, 1.86, 6.58], [2.86, 3.84, 2.31], [0.74, 4.02, 7.98], [3.43, 1.2, 4.27], [5.59, 3.53, 4.28], [1.05, 6.29, 3.68], [9.27, 6.04, 8.56], [2.94, 4.16, 5.35], [7.19, 6.41, 0.3]]}}, "density": {"method": "The volume that VASP's r²SCAN+rVV10 gave after the learned potential's quench.", "known_error": "It was 4% from the measured density (root mean square) in 45 oxide glasses and dense films.", "g_per_cm3": 5.41}, "thermal_conductivity": {"method": "Calculated by the harmonic theory of Allen and Feldman, in r²SCAN+rVV10 without spin, by our plane-wave PAW DFT code. That relaxed the cell's atoms again at its volume, to 0.003 eV/Å, and found its force constants by perturbation theory, at 500 eV and Γ. They were interpolated to 4×4×4 wavevectors, with the long-ranged forces of the Born charges. A mode's diffusivity sums its couplings to the others by the heat flux, and we gave that sum's delta function a Gaussian's standard deviation of 1.1 meV, which is four spacings of the lower half of the modes. The modes have Bose–Einstein statistics, and the structure is frozen at every temperature. Anharmonicity, the long free paths of sound waves, any electrons' heat and a film's interfaces are left out.", "known_error": "It usually reads low, and it failed its check on films. For about 55 bulk oxide glasses at room temperature, it gave a median 0.8 of the measured value, and 0.65 to 1.1 for eight in ten. About a quarter of those were measured as diffusivities, which we multiplied by our own heat capacities. For 19 oxide and nitride films the median was 0.8 too, but that range was 0.5 to 1.6, and it predicted the changes between one laboratory's films no better than assuming none. In–Zn and In–Ga–Zn oxides read 0.45 to 0.75, and no oxide of Hf or Zr could be checked. Other temperatures are nearly unchecked, and the cold values can be much lower still, as Si₃N₄'s was at 100 K.", "at_300_k_w_per_m_k": 0.829, "along_x_y_and_z_at_300_k_w_per_m_k": [0.844, 0.859, 0.785], "by_temperature_w_per_m_k": {"100 K": 0.45, "150 K": 0.602, "200 K": 0.706, "250 K": 0.779, "300 K": 0.829, "400 K": 0.892, "500 K": 0.927, "600 K": 0.948}}, "dielectric_response": {"method": "Perturbation theory in r²SCAN+rVV10 by our DFT code, on a shifted 2×2×2 mesh, with the ions' part from the harmonic modes at Γ. One soft mode can dominate that part in a cell.", "known_error": "These weren't themselves checked against measurements. In 356 oxide cells both constants were a median 2% above those of a method in VASP, whose static constant erred by about 25% against measured oxides. That one was 1.6 to 1.8 times too high for five of nine films with much La or Zr, and only 0.4 to 0.6 of the four highest measured constants, those of Nb₂O₅, SrTa₂O₆, LaLuO₃ and a bismuth borate.", "electronic_dielectric_constant": 3.78, "static_dielectric_constant": 14.2, "mean_born_charges_e": {"Al": 2.84, "Ga": 2.96, "O": -1.99, "Sn": 3.89, "Zn": 2.14}}, "notes_on_the_results": {"remarks": ["1 of the 6 melts showed Bragg peaks at first, and ended amorphous only when cooled again, faster."]}, "run_times": ["r²SCAN+rVV10 relaxation, perturbation theory with a field and Allen–Feldman sums in our DFT code (98 atoms): 651 s on 16 vCPUs (AMD EPYC)."]}